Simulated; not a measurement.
{"material": "amorphous Be₀.₇Si₀.₃O₁.₃ on GaN", "family": "amorphous insulators on GaN and silicon carbide", "design": {"channel": "GaN", "host": "Be", "guest": "Si", "share": 0.3, "nitrogen": 0}, "what": "one periodic stack of amorphous Be₀.₇Si₀.₃O₁.₃ and GaN(0001), with two interfaces", "formula": "Be42Ga120H18N120O87Si18", "method": "Quenched from the melt with the learned potential PET-MAD, and partly relaxed in r²SCAN with the channel's inner planes held. The barriers use this stack's line-up, HSE06 edges for the channel, and dielectric-dependent PBE0 edges for the vibrating glass. The channel is two mirrored halves, whose backs are capped with hydrogen and face each other across a gap.", "check_against_measurements": {"summary": "Barriers for holes were compared with 18 photoemission values from three groups, mostly of simple oxides on GaN. A change of insulator within one group's values was 0.63 eV off, against 1.03 eV for predicting no change, but among the metal oxides alone it was hardly better than predicting no change. Barriers for electrons failed the same check (1.6 eV off, no better than no change), and oxynitrides, the interface's own dipole and the other properties are unchecked.", "properties": {"barrier for holes": {"bar": "missed, with an error in a change of 0.63 eV, where 0.5 was allowed and predicting no change gives 1.03", "least_change_taken_as_resolved": "0.65 eV"}}, "failed": {"barrier for electrons": "an error in a change of 1.63 eV, against a bar of 0.50 and 1.60 for predicting no change"}}, "known_limit": "Against 12 measured cases on GaN and SiC, ten of this method's conduction edges were within about 0.8 eV, as often high as low. MgO's was about 3 eV too low, and that of an oxide of Al and Ti 1.5 eV too high. So a change in the barrier for electrons between insulators was no better than predicting none.", "caveats": ["By our own rule, a cell is partly crystallised if its cations' strongest Bragg peak is over half a perfect crystal's. Glassy ones have 0.15 to 0.4 of it, and some lie between.", "The hybrid's gaps of these glasses can miss those of real films by about 2 eV either way. Silica's is 9.9 eV against a measured 8.9 (Afanas'ev and Stesmans, 2000), and MgO's barriers on GaN are 2.3 eV for holes and 0.1 for electrons, against a measured 1.2 and 2.8 (Supardan and colleagues, 2019)."], "quench_ps": 13.8, "partly_crystallised": false, "strongest_bragg_peak_of_the_cations": 0.194, "barriers_ev": {"electrons": 4.444, "holes": 0.958}, "r2scan_gap_at_one_k_point_ev": 1.228, "largest_force_left_ev_angstrom": 0.086, "structure_from_learned_potential": {"lattice_angstrom": [[9.567, 5.524, 0.0], [-9.567, 5.524, 0.0], [0.0, 0.0, 46.456]], "sites_fractional": [["Ga", 0.9883, 0.4914, 0.6051], ["Ga", 0.1603, 0.8346, 0.6031], ["Ga", 0.9892, 0.9984, 0.6062], ["Ga", 0.162, 0.3319, 0.6052], ["Ga", 0.3281, 0.6609, 0.6014], ["Ga", 0.332, 0.1628, 0.6037], ["Ga", 0.4969, 0.4909, 0.6041], ["Ga", 0.6587, 0.8326, 0.6002], ["Ga", 0.4917, 0.9948, 0.602], ["Ga", 0.6641, 0.3306, 0.6011], ["Ga", 0.8333, 0.6704, 0.6046], ["Ga", 0.8304, 0.165, 0.6036], ["N", 0.1572, 0.6621, 0.5919], ["N", 0.3273, 0.9965, 0.5892], ["N", 0.1624, 0.1628, 0.5925], ["N", 0.3302, 0.4932, 0.5904], ["N", 0.4914, 0.8296, 0.5875], ["N", 0.4958, 0.3261, 0.5882], ["N", 0.6622, 0.6641, 0.5914], ["N", 0.8288, 0.9991, 0.5892], ["N", 0.6623, 0.1607, 0.5899], ["N", 0.829, 0.5017, 0.59], ["N", 0.9963, 0.838, 0.5897], ["N", 0.9959, 0.3312, 0.5898], ["Ga", 0.1648, 0.666, 0.5485], ["Ga", 0.3326, 0.9999, 0.5475], ["Ga", 0.1659, 0.1658, 0.5491], ["Ga", 0.333, 0.4982, 0.5482], ["Ga", 0.4989, 0.8332, 0.5465], ["Ga", 0.4992, 0.3322, 0.5472], ["Ga", 0.6663, 0.6656, 0.5483], ["Ga", 0.834, 0.0006, 0.5476], ["Ga", 0.6665, 0.1655, 0.5477], ["Ga", 0.8335, 0.501, 0.548], ["Ga", 0.9994, 0.8347, 0.548], ["Ga", 0.9998, 0.3333, 0.5481], ["N", 0.0, 0.5, 0.5343], ["N", 0.1667, 0.8333, 0.5343], ["N", 0.0, 0.0, 0.5343], ["N", 0.1667, 0.3333, 0.5343], ["N", 0.3333, 0.6667, 0.5343], ["N", 0.3333, 0.1667, 0.5343], ["N", 0.5, 0.5, 0.5343], ["N", 0.6667, 0.8333, 0.5343], ["N", 0.5, 0.0, 0.5343], ["N", 0.6667, 0.3333, 0.5343], ["N", 0.8333, 0.6667, 0.5343], ["N", 0.8333, 0.1667, 0.5343], ["Ga", 0.0, 0.5, 0.4921], ["Ga", 0.1667, 0.8333, 0.4921], ["Ga", 0.0, 0.0, 0.4921], ["Ga", 0.1667, 0.3333, 0.4921], ["Ga", 0.3333, 0.6667, 0.4921], ["Ga", 0.3333, 0.1667, 0.4921], ["Ga", 0.5, 0.5, 0.4921], ["Ga", 0.6667, 0.8333, 0.4921], ["Ga", 0.5, 0.0, 0.4921], ["Ga", 0.6667, 0.3333, 0.4921], ["Ga", 0.8333, 0.6667, 0.4921], ["Ga", 0.8333, 0.1667, 0.4921], ["N", 0.1667, 0.6667, 0.4784], ["N", 0.3333, 1.0, 0.4784], ["N", 0.1667, 0.1667, 0.4784], ["N", 0.3333, 0.5, 0.4784], ["N", 0.5, 0.8333, 0.4784], ["N", 0.5, 0.3333, 0.4784], ["N", 0.6667, 0.6667, 0.4784], ["N", 0.8333, 1.0, 0.4784], ["N", 0.6667, 0.1667, 0.4784], ["N", 0.8333, 0.5, 0.4784], ["N", 0.0, 0.8333, 0.4784], ["N", 1.0, 0.3333, 0.4784], ["Ga", 0.1667, 0.6667, 0.4362], ["Ga", 0.3333, 1.0, 0.4362], ["Ga", 0.1667, 0.1667, 0.4362], ["Ga", 0.3333, 0.5, 0.4362], ["Ga", 0.5, 0.8333, 0.4362], ["Ga", 0.5, 0.3333, 0.4362], ["Ga", 0.6667, 0.6667, 0.4362], ["Ga", 0.8333, 1.0, 0.4362], ["Ga", 0.6667, 0.1667, 0.4362], ["Ga", 0.8333, 0.5, 0.4362], ["Ga", 0.0, 0.8333, 0.4362], ["Ga", 1.0, 0.3333, 0.4362], ["N", 0.0, 0.5, 0.4225], ["N", 0.1667, 0.8333, 0.4225], ["N", 0.0, 0.0, 0.4225], ["N", 0.1667, 0.3333, 0.4225], ["N", 0.3333, 0.6667, 0.4225], ["N", 0.3333, 0.1667, 0.4225], ["N", 0.5, 0.5, 0.4225], ["N", 0.6667, 0.8333, 0.4225], ["N", 0.5, 0.0, 0.4225], ["N", 0.6667, 0.3333, 0.4225], ["N", 0.8333, 0.6667, 0.4225], ["N", 0.8333, 0.1667, 0.4225], ["Ga", 0.0, 0.5, 0.3803], ["Ga", 0.1667, 0.8333, 0.3803], ["Ga", 0.0, 0.0, 0.3803], ["Ga", 0.1667, 0.3333, 0.3803], ["Ga", 0.3333, 0.6667, 0.3803], ["Ga", 0.3333, 0.1667, 0.3803], ["Ga", 0.5, 0.5, 0.3803], ["Ga", 0.6667, 0.8333, 0.3803], ["Ga", 0.5, 0.0, 0.3803], ["Ga", 0.6667, 0.3333, 0.3803], ["Ga", 0.8333, 0.6667, 0.3803], ["Ga", 0.8333, 0.1667, 0.3803], ["N", 0.1667, 0.6667, 0.3666], ["N", 0.3333, 1.0, 0.3666], ["N", 0.1667, 0.1667, 0.3666], ["N", 0.3333, 0.5, 0.3666], ["N", 0.5, 0.8333, 0.3666], ["N", 0.5, 0.3333, 0.3666], ["N", 0.6667, 0.6667, 0.3666], ["N", 0.8333, 1.0, 0.3666], ["N", 0.6667, 0.1667, 0.3666], ["N", 0.8333, 0.5, 0.3666], ["N", 0.0, 0.8333, 0.3666], ["N", 1.0, 0.3333, 0.3666], ["H", 0.3333, 1.0, 0.3446], ["H", 0.1667, 0.1667, 0.3446], ["H", 0.3333, 0.5, 0.3446], ["H", 0.5, 0.8333, 0.3446], ["H", 0.6667, 0.6667, 0.3446], ["H", 0.6667, 0.1667, 0.3446], ["H", 0.8333, 0.5, 0.3446], ["H", 0.0, 0.8333, 0.3446], ["H", 1.0, 0.3333, 0.3446], ["Ga", 0.0072, 0.5031, 0.0015], ["Ga", 0.1709, 0.8376, 0.9982], ["Ga", 0.0036, 0.9967, 0.9996], ["Ga", 0.1726, 0.3409, 0.9996], ["Ga", 0.3413, 0.6706, 0.9993], ["Ga", 0.344, 0.1759, 0.9971], ["Ga", 0.503, 0.5077, 0.9996], ["Ga", 0.6743, 0.8354, 0.001], ["Ga", 0.502, 0.9989, 0.0073], ["Ga", 0.6729, 0.3432, 0.0031], ["Ga", 0.8403, 0.6697, 0.0006], ["Ga", 0.8346, 0.17, 0.0016], ["N", 0.1743, 0.6729, 0.0127], ["N", 0.3378, 0.0061, 0.0129], ["N", 0.1721, 0.1687, 0.0112], ["N", 0.3364, 0.5047, 0.0152], ["N", 0.5087, 0.8371, 0.0155], ["N", 0.5047, 0.3408, 0.0138], ["N", 0.6733, 0.6682, 0.0143], ["N", 0.84, 0.0053, 0.0136], ["N", 0.6667, 0.1703, 0.0146], ["N", 0.8412, 0.5039, 0.0156], ["N", 0.006, 0.8343, 0.0146], ["N", 0.0028, 0.3343, 0.0141], ["Ga", 0.1683, 0.6682, 0.0553], ["Ga", 0.3317, 0.0009, 0.0561], ["Ga", 0.1674, 0.167, 0.0547], ["Ga", 0.3338, 0.5006, 0.0562], ["Ga", 0.5008, 0.8318, 0.0572], ["Ga", 0.4997, 0.3345, 0.0558], ["Ga", 0.6673, 0.666, 0.0559], ["Ga", 0.8344, 0.0002, 0.0558], ["Ga", 0.6679, 0.1682, 0.0572], ["Ga", 0.835, 0.5014, 0.0568], ["Ga", 0.0005, 0.8331, 0.056], ["Ga", 0.0012, 0.3339, 0.0561], ["N", 0.0, 0.5, 0.0697], ["N", 0.1667, 0.8333, 0.0697], ["N", 0.0, 0.0, 0.0697], ["N", 0.1667, 0.3333, 0.0697], ["N", 0.3333, 0.6667, 0.0697], ["N", 0.3333, 0.1667, 0.0697], ["N", 0.5, 0.5, 0.0697], ["N", 0.6667, 0.8333, 0.0697], ["N", 0.5, 0.0, 0.0697], ["N", 0.6667, 0.3333, 0.0697], ["N", 0.8333, 0.6667, 0.0697], ["N", 0.8333, 0.1667, 0.0697], ["Ga", 0.0, 0.5, 0.1118], ["Ga", 0.1667, 0.8333, 0.1118], ["Ga", 0.0, 0.0, 0.1118], ["Ga", 0.1667, 0.3333, 0.1118], ["Ga", 0.3333, 0.6667, 0.1118], ["Ga", 0.3333, 0.1667, 0.1118], ["Ga", 0.5, 0.5, 0.1118], ["Ga", 0.6667, 0.8333, 0.1118], ["Ga", 0.5, 0.0, 0.1118], ["Ga", 0.6667, 0.3333, 0.1118], ["Ga", 0.8333, 0.6667, 0.1118], ["Ga", 0.8333, 0.1667, 0.1118], ["N", 0.1667, 0.6667, 0.1256], ["N", 0.3333, 1.0, 0.1256], ["N", 0.1667, 0.1667, 0.1256], ["N", 0.3333, 0.5, 0.1256], ["N", 0.5, 0.8333, 0.1256], ["N", 0.5, 0.3333, 0.1256], ["N", 0.6667, 0.6667, 0.1256], ["N", 0.8333, 1.0, 0.1256], ["N", 0.6667, 0.1667, 0.1256], ["N", 0.8333, 0.5, 0.1256], ["N", 0.0, 0.8333, 0.1256], ["N", 1.0, 0.3333, 0.1256], ["Ga", 0.1667, 0.6667, 0.1677], ["Ga", 0.3333, 1.0, 0.1677], ["Ga", 0.1667, 0.1667, 0.1677], ["Ga", 0.3333, 0.5, 0.1677], ["Ga", 0.5, 0.8333, 0.1677], ["Ga", 0.5, 0.3333, 0.1677], ["Ga", 0.6667, 0.6667, 0.1677], ["Ga", 0.8333, 1.0, 0.1677], ["Ga", 0.6667, 0.1667, 0.1677], ["Ga", 0.8333, 0.5, 0.1677], ["Ga", 0.0, 0.8333, 0.1677], ["Ga", 1.0, 0.3333, 0.1677], ["N", 0.0, 0.5, 0.1815], ["N", 0.1667, 0.8333, 0.1815], ["N", 0.0, 0.0, 0.1815], ["N", 0.1667, 0.3333, 0.1815], ["N", 0.3333, 0.6667, 0.1815], ["N", 0.3333, 0.1667, 0.1815], ["N", 0.5, 0.5, 0.1815], ["N", 0.6667, 0.8333, 0.1815], ["N", 0.5, 0.0, 0.1815], ["N", 0.6667, 0.3333, 0.1815], ["N", 0.8333, 0.6667, 0.1815], ["N", 0.8333, 0.1667, 0.1815], ["Ga", 0.0, 0.5, 0.2236], ["Ga", 0.1667, 0.8333, 0.2236], ["Ga", 0.0, 0.0, 0.2236], ["Ga", 0.1667, 0.3333, 0.2236], ["Ga", 0.3333, 0.6667, 0.2236], ["Ga", 0.3333, 0.1667, 0.2236], ["Ga", 0.5, 0.5, 0.2236], ["Ga", 0.6667, 0.8333, 0.2236], ["Ga", 0.5, 0.0, 0.2236], ["Ga", 0.6667, 0.3333, 0.2236], ["Ga", 0.8333, 0.6667, 0.2236], ["Ga", 0.8333, 0.1667, 0.2236], ["N", 0.1667, 0.6667, 0.2374], ["N", 0.3333, 1.0, 0.2374], ["N", 0.1667, 0.1667, 0.2374], ["N", 0.3333, 0.5, 0.2374], ["N", 0.5, 0.8333, 0.2374], ["N", 0.5, 0.3333, 0.2374], ["N", 0.6667, 0.6667, 0.2374], ["N", 0.8333, 1.0, 0.2374], ["N", 0.6667, 0.1667, 0.2374], ["N", 0.8333, 0.5, 0.2374], ["N", 0.0, 0.8333, 0.2374], ["N", 1.0, 0.3333, 0.2374], ["H", 0.3333, 1.0, 0.2594], ["H", 0.1667, 0.1667, 0.2594], ["H", 0.3333, 0.5, 0.2594], ["H", 0.5, 0.8333, 0.2594], ["H", 0.6667, 0.6667, 0.2594], ["H", 0.6667, 0.1667, 0.2594], ["H", 0.8333, 0.5, 0.2594], ["H", 0.0, 0.8333, 0.2594], ["H", 1.0, 0.3333, 0.2594], ["O", 0.4003, 0.7215, 0.9629], ["O", 0.9713, 0.0055, 0.7331], ["O", 0.9366, 0.7348, 0.7377], ["O", 0.1885, 0.3834, 0.9614], ["O", 0.2821, 0.3749, 0.7832], ["O", 0.9961, 0.4947, 0.9608], ["O", 0.1266, 0.4968, 0.6846], ["O", 0.7993, 0.1727, 0.9627], ["O", 0.5255, 0.8827, 0.8152], ["O", 0.8781, 0.722, 0.6422], ["O", 0.3797, 0.1565, 0.6434], ["Be", 0.9384, 0.989, 0.683], ["Be", 0.3377, 0.4331, 0.9467], ["O", 0.7829, 0.5181, 0.7061], ["O", 0.7715, 0.2877, 0.6885], ["Be", 0.0864, 0.7554, 0.7529], ["O", 0.3042, 0.166, 0.8226], ["Be", 0.2733, 0.5009, 0.9024], ["Si", 0.1273, 0.3438, 0.7751], ["Si", 0.9928, 0.1546, 0.7248], ["O", 0.8817, 0.1438, 0.8764], ["O", 0.8569, 0.0346, 0.9268], ["O", 0.1459, 0.8873, 0.8281], ["Be", 0.2415, 0.9022, 0.9272], ["Si", 0.1468, 0.0317, 0.8327], ["Be", 0.8261, 0.9176, 0.9486], ["O", 0.3121, 0.959, 0.6897], ["Be", 0.2002, 0.6262, 0.7794], ["Be", 0.3256, 0.9871, 0.6581], ["Si", 0.8586, 0.5038, 0.9498], ["O", 0.3068, 0.5904, 0.7264], ["O", 0.5261, 0.3223, 0.6888], ["Be", 0.694, 0.4681, 0.8962], ["Be", 0.4695, 0.4233, 0.8981], ["O", 0.7765, 0.464, 0.8671], ["O", 0.4415, 0.9451, 0.6416], ["Si", 0.9363, 0.6233, 0.7151], ["Si", 0.3219, 0.9663, 0.7242], ["O", 0.6563, 0.4547, 0.8199], ["O", 0.3185, 0.4116, 0.6877], ["Be", 0.4132, 0.3577, 0.7016], ["Be", 0.894, 0.4714, 0.8856], ["O", 0.6803, 0.2863, 0.736], ["O", 0.0138, 0.1595, 0.6895], ["O", 0.4082, 0.3952, 0.7323], ["O", 0.4972, 0.2857, 0.7793], ["O", 0.0097, 0.0303, 0.822], ["Si", 0.4502, 0.1951, 0.9298], ["O", 0.3219, 0.0709, 0.9127], ["Si", 0.6128, 0.7064, 0.8932], ["O", 0.4946, 0.8086, 0.6854], ["Be", 0.7791, 0.9956, 0.6536], ["O", 0.7179, 0.3601, 0.9629], ["O", 0.7722, 0.1031, 0.8124], ["Si", 0.518, 0.3087, 0.654], ["Be", 0.8987, 0.1799, 0.9381], ["Be", 0.5269, 0.6959, 0.951], ["Si", 0.6007, 0.0431, 0.8061], ["O", 0.6178, 0.0404, 0.7137], ["Si", 0.8003, 0.4779, 0.8315], ["Be", 0.3378, 0.7154, 0.9318], ["O", 0.9371, 0.4489, 0.6434], ["O", 0.5276, 0.5258, 0.7791], ["Be", 0.2054, 0.4208, 0.6712], ["O", 0.3637, 0.679, 0.7774], ["Be", 0.3994, 0.5343, 0.7887], ["Be", 0.3338, 0.4707, 0.7192], ["O", 0.9904, 0.3111, 0.9218], ["O", 0.089, 0.8832, 0.9126], ["Si", 0.089, 0.7242, 0.8191], ["Be", 0.9214, 0.0935, 0.8124], ["Be", 0.1006, 0.4415, 0.9406], ["O", 0.8539, 0.3785, 0.8188], ["Si", 0.0132, 0.7943, 0.6627], ["O", 0.5859, 0.0678, 0.7709], ["O", 0.8626, 0.6421, 0.9619], ["O", 0.0032, 0.2411, 0.7976], ["Be", 0.0295, 0.5322, 0.6687], ["Be", 0.541, 0.1969, 0.7566], ["Si", 0.4773, 0.8222, 0.6519], ["Be", 0.4334, 0.7369, 0.8073], ["O", 0.1303, 0.3218, 0.6441], ["O", 0.3906, 0.5833, 0.8199], ["Be", 0.4016, 0.7265, 0.7441], ["Si", 0.6264, 0.8973, 0.7065], ["O", 0.9229, 0.6402, 0.825], ["Be", 0.8761, 0.2657, 0.8084], ["Be", 0.5358, 0.9574, 0.7467], ["Si", 0.7425, 0.2031, 0.7184], ["Be", 0.168, 0.5673, 0.7149], ["O", 0.4193, 0.1184, 0.7359], ["O", 0.1887, 0.0944, 0.867], ["O", 0.8301, 0.1666, 0.6449], ["O", 0.5322, 0.6724, 0.8631], ["Be", 0.1817, 0.0165, 0.8957], ["Si", 0.3979, 0.5347, 0.8518], ["Be", 0.4182, 0.377, 0.7645], ["Be", 0.6912, 0.2122, 0.9525], ["O", 0.1295, 0.7231, 0.7844], ["Be", 0.5878, 0.4445, 0.7923], ["O", 0.2577, 0.5118, 0.8688], ["Si", 0.7764, 0.0095, 0.895], ["O", 0.0018, 0.8908, 0.6877], ["O", 0.8338, 0.4853, 0.9156], ["Be", 0.9649, 0.2924, 0.8887], ["O", 0.4057, 0.393, 0.8607], ["O", 0.8648, 0.1843, 0.732], ["O", 0.9653, 0.9389, 0.9615], ["O", 0.6382, 0.8793, 0.6383], ["O", 0.9391, 0.0209, 0.6451], ["O", 0.4815, 0.5336, 0.9617], ["O", 0.3917, 0.2271, 0.9591], ["O", 0.1732, 0.8758, 0.9601], ["O", 0.3543, 0.858, 0.9214], ["Be", 0.9978, 0.1904, 0.6564], ["Be", 0.4517, 0.1935, 0.808], ["Be", 0.0484, 0.8793, 0.9446], ["O", 0.1055, 0.4749, 0.7754], ["O", 0.6569, 0.3048, 0.6413], ["O", 0.0014, 0.4371, 0.8747], ["O", 0.7675, 0.9419, 0.6874], ["O", 0.2148, 0.5676, 0.9226], ["O", 0.0182, 0.6678, 0.6811], ["O", 0.3621, 0.6725, 0.64], ["O", 0.1648, 0.6555, 0.8368], ["O", 0.3418, 0.4173, 0.9137], ["Be", 0.6745, 0.3663, 0.7065], ["O", 0.1657, 0.9059, 0.7378], ["Be", 0.5056, 0.977, 0.9175], ["O", 0.1593, 0.8755, 0.6429], ["O", 0.6821, 0.8191, 0.9619], ["Be", 0.3182, 0.2362, 0.8528], ["O", 0.6299, 0.5688, 0.8985], ["O", 0.5498, 0.124, 0.9376], ["Be", 0.8004, 0.3006, 0.6556], ["O", 0.5101, 0.7087, 0.9177], ["O", 0.7561, 0.8538, 0.8884], ["O", 0.5102, 0.4397, 0.6408], ["O", 0.3753, 0.8622, 0.7383], ["Be", 0.1368, 0.5419, 0.8586], ["O", 0.0654, 0.6115, 0.7299], ["O", 0.5347, 0.3265, 0.9078], ["O", 0.5794, 0.8301, 0.7382], ["O", 0.6293, 0.9999, 0.9004], ["O", 0.1165, 0.2821, 0.7423], ["Be", 0.0209, 0.898, 0.7269], ["O", 0.5332, 0.1288, 0.8202]]}, "structure_after_r2scan": {"lattice_angstrom": [[9.567, 5.524, 0.0], [-9.567, 5.524, 0.0], [0.0, 0.0, 46.456]], "sites_fractional": [["Ga", 0.9861, 0.4888, 0.6054], ["Ga", 0.1587, 0.8326, 0.6034], ["Ga", 0.9874, 0.9962, 0.6062], ["Ga", 0.16, 0.3299, 0.6054], ["Ga", 0.3263, 0.659, 0.6016], ["Ga", 0.3306, 0.1609, 0.604], ["Ga", 0.4956, 0.4889, 0.6045], ["Ga", 0.6569, 0.8306, 0.6004], ["Ga", 0.4903, 0.9927, 0.6024], ["Ga", 0.6621, 0.3285, 0.6015], ["Ga", 0.8322, 0.6684, 0.6047], ["Ga", 0.8279, 0.1625, 0.6038], ["N", 0.1554, 0.6602, 0.5919], ["N", 0.3261, 0.9948, 0.5893], ["N", 0.1611, 0.161, 0.5925], ["N", 0.329, 0.4916, 0.5905], ["N", 0.4899, 0.8281, 0.5875], ["N", 0.4943, 0.3243, 0.5883], ["N", 0.6608, 0.6624, 0.5914], ["N", 0.8269, 0.9971, 0.5892], ["N", 0.6604, 0.159, 0.59], ["N", 0.827, 0.4994, 0.5901], ["N", 0.9952, 0.8364, 0.5897], ["N", 0.9939, 0.3289, 0.5898], ["Ga", 0.1644, 0.6657, 0.5487], ["Ga", 0.3325, 0.9998, 0.5477], ["Ga", 0.1658, 0.1657, 0.5493], ["Ga", 0.3328, 0.498, 0.5484], ["Ga", 0.4988, 0.8332, 0.5467], ["Ga", 0.4991, 0.332, 0.5474], ["Ga", 0.6662, 0.6654, 0.5486], ["Ga", 0.8338, 0.0006, 0.5477], ["Ga", 0.6662, 0.1653, 0.5479], ["Ga", 0.8332, 0.5007, 0.5482], ["Ga", 0.9994, 0.8346, 0.5482], ["Ga", 0.9995, 0.3331, 0.5483], ["N", 0.0, 0.5, 0.5343], ["N", 0.1667, 0.8333, 0.5343], ["N", 0.0, 0.0, 0.5343], ["N", 0.1667, 0.3333, 0.5343], ["N", 0.3333, 0.6667, 0.5343], ["N", 0.3333, 0.1667, 0.5343], ["N", 0.5, 0.5, 0.5343], ["N", 0.6667, 0.8333, 0.5343], ["N", 0.5, 0.0, 0.5343], ["N", 0.6667, 0.3333, 0.5343], ["N", 0.8333, 0.6667, 0.5343], ["N", 0.8333, 0.1667, 0.5343], ["Ga", 0.0, 0.5, 0.4921], ["Ga", 0.1667, 0.8333, 0.4921], ["Ga", 0.0, 0.0, 0.4921], ["Ga", 0.1667, 0.3333, 0.4921], ["Ga", 0.3333, 0.6667, 0.4921], ["Ga", 0.3333, 0.1667, 0.4921], ["Ga", 0.5, 0.5, 0.4921], ["Ga", 0.6667, 0.8333, 0.4921], ["Ga", 0.5, 0.0, 0.4921], ["Ga", 0.6667, 0.3333, 0.4921], ["Ga", 0.8333, 0.6667, 0.4921], ["Ga", 0.8333, 0.1667, 0.4921], ["N", 0.1667, 0.6667, 0.4784], ["N", 0.3333, 1.0, 0.4784], ["N", 0.1667, 0.1667, 0.4784], ["N", 0.3333, 0.5, 0.4784], ["N", 0.5, 0.8333, 0.4784], ["N", 0.5, 0.3333, 0.4784], ["N", 0.6667, 0.6667, 0.4784], ["N", 0.8333, 1.0, 0.4784], ["N", 0.6667, 0.1667, 0.4784], ["N", 0.8333, 0.5, 0.4784], ["N", 0.0, 0.8333, 0.4784], ["N", 1.0, 0.3333, 0.4784], ["Ga", 0.1667, 0.6667, 0.4362], ["Ga", 0.3333, 1.0, 0.4362], ["Ga", 0.1667, 0.1667, 0.4362], ["Ga", 0.3333, 0.5, 0.4362], ["Ga", 0.5, 0.8333, 0.4362], ["Ga", 0.5, 0.3333, 0.4362], ["Ga", 0.6667, 0.6667, 0.4362], ["Ga", 0.8333, 1.0, 0.4362], ["Ga", 0.6667, 0.1667, 0.4362], ["Ga", 0.8333, 0.5, 0.4362], ["Ga", 0.0, 0.8333, 0.4362], ["Ga", 1.0, 0.3333, 0.4362], ["N", 0.0, 0.5, 0.4225], ["N", 0.1667, 0.8333, 0.4225], ["N", 0.0, 0.0, 0.4225], ["N", 0.1667, 0.3333, 0.4225], ["N", 0.3333, 0.6667, 0.4225], ["N", 0.3333, 0.1667, 0.4225], ["N", 0.5, 0.5, 0.4225], ["N", 0.6667, 0.8333, 0.4225], ["N", 0.5, 0.0, 0.4225], ["N", 0.6667, 0.3333, 0.4225], ["N", 0.8333, 0.6667, 0.4225], ["N", 0.8333, 0.1667, 0.4225], ["Ga", 0.0, 0.5, 0.3803], ["Ga", 0.1667, 0.8333, 0.3803], ["Ga", 0.0, 0.0, 0.3803], ["Ga", 0.1667, 0.3333, 0.3803], ["Ga", 0.3333, 0.6667, 0.3803], ["Ga", 0.3333, 0.1667, 0.3803], ["Ga", 0.5, 0.5, 0.3803], ["Ga", 0.6667, 0.8333, 0.3803], ["Ga", 0.5, 0.0, 0.3803], ["Ga", 0.6667, 0.3333, 0.3803], ["Ga", 0.8333, 0.6667, 0.3803], ["Ga", 0.8333, 0.1667, 0.3803], ["N", 0.1667, 0.6667, 0.3666], ["N", 0.3333, 1.0, 0.3666], ["N", 0.1667, 0.1667, 0.3666], ["N", 0.3333, 0.5, 0.3666], ["N", 0.5, 0.8333, 0.3666], ["N", 0.5, 0.3333, 0.3666], ["N", 0.6667, 0.6667, 0.3666], ["N", 0.8333, 1.0, 0.3666], ["N", 0.6667, 0.1667, 0.3666], ["N", 0.8333, 0.5, 0.3666], ["N", 0.0, 0.8333, 0.3666], ["N", 1.0, 0.3333, 0.3666], ["H", 0.3333, 1.0, 0.3446], ["H", 0.1667, 0.1667, 0.3446], ["H", 0.3333, 0.5, 0.3446], ["H", 0.5, 0.8333, 0.3446], ["H", 0.6667, 0.6667, 0.3446], ["H", 0.6667, 0.1667, 0.3446], ["H", 0.8333, 0.5, 0.3446], ["H", 0.0, 0.8333, 0.3446], ["H", 1.0, 0.3333, 0.3446], ["Ga", 0.0083, 0.5044, 0.001], ["Ga", 0.1722, 0.8389, 0.9982], ["Ga", 0.0047, 0.9975, 0.9993], ["Ga", 0.174, 0.3425, 0.9995], ["Ga", 0.3428, 0.6718, 0.9991], ["Ga", 0.345, 0.1769, 0.9972], ["Ga", 0.5041, 0.5088, 0.9994], ["Ga", 0.6754, 0.8366, 0.0007], ["Ga", 0.5033, 0.0002, 0.0065], ["Ga", 0.6743, 0.3447, 0.0026], ["Ga", 0.8414, 0.6706, 0.0003], ["Ga", 0.8363, 0.1713, 0.0011], ["N", 0.1753, 0.6736, 0.0126], ["N", 0.3392, 0.0073, 0.013], ["N", 0.1731, 0.17, 0.0113], ["N", 0.3379, 0.506, 0.0152], ["N", 0.5102, 0.8387, 0.0154], ["N", 0.5065, 0.3422, 0.0137], ["N", 0.6747, 0.6695, 0.0142], ["N", 0.8414, 0.0066, 0.0136], ["N", 0.6684, 0.1718, 0.0143], ["N", 0.8427, 0.5051, 0.0154], ["N", 0.0069, 0.8351, 0.0146], ["N", 0.004, 0.3359, 0.014], ["Ga", 0.1683, 0.6682, 0.0551], ["Ga", 0.3321, 0.001, 0.0558], ["Ga", 0.1675, 0.1672, 0.0545], ["Ga", 0.3339, 0.5008, 0.056], ["Ga", 0.501, 0.8321, 0.0569], ["Ga", 0.5001, 0.3349, 0.0556], ["Ga", 0.6675, 0.6661, 0.0557], ["Ga", 0.8346, 0.0005, 0.0556], ["Ga", 0.6678, 0.1683, 0.0568], ["Ga", 0.8352, 0.5016, 0.0566], ["Ga", 0.0005, 0.8331, 0.0558], ["Ga", 0.0014, 0.3341, 0.0558], ["N", 0.0, 0.5, 0.0697], ["N", 0.1667, 0.8333, 0.0697], ["N", 0.0, 0.0, 0.0697], ["N", 0.1667, 0.3333, 0.0697], ["N", 0.3333, 0.6667, 0.0697], ["N", 0.3333, 0.1667, 0.0697], ["N", 0.5, 0.5, 0.0697], ["N", 0.6667, 0.8333, 0.0697], ["N", 0.5, 0.0, 0.0697], ["N", 0.6667, 0.3333, 0.0697], ["N", 0.8333, 0.6667, 0.0697], ["N", 0.8333, 0.1667, 0.0697], ["Ga", 0.0, 0.5, 0.1118], ["Ga", 0.1667, 0.8333, 0.1118], ["Ga", 0.0, 0.0, 0.1118], ["Ga", 0.1667, 0.3333, 0.1118], ["Ga", 0.3333, 0.6667, 0.1118], ["Ga", 0.3333, 0.1667, 0.1118], ["Ga", 0.5, 0.5, 0.1118], ["Ga", 0.6667, 0.8333, 0.1118], ["Ga", 0.5, 0.0, 0.1118], ["Ga", 0.6667, 0.3333, 0.1118], ["Ga", 0.8333, 0.6667, 0.1118], ["Ga", 0.8333, 0.1667, 0.1118], ["N", 0.1667, 0.6667, 0.1256], ["N", 0.3333, 1.0, 0.1256], ["N", 0.1667, 0.1667, 0.1256], ["N", 0.3333, 0.5, 0.1256], ["N", 0.5, 0.8333, 0.1256], ["N", 0.5, 0.3333, 0.1256], ["N", 0.6667, 0.6667, 0.1256], ["N", 0.8333, 1.0, 0.1256], ["N", 0.6667, 0.1667, 0.1256], ["N", 0.8333, 0.5, 0.1256], ["N", 0.0, 0.8333, 0.1256], ["N", 1.0, 0.3333, 0.1256], ["Ga", 0.1667, 0.6667, 0.1677], ["Ga", 0.3333, 1.0, 0.1677], ["Ga", 0.1667, 0.1667, 0.1677], ["Ga", 0.3333, 0.5, 0.1677], ["Ga", 0.5, 0.8333, 0.1677], ["Ga", 0.5, 0.3333, 0.1677], ["Ga", 0.6667, 0.6667, 0.1677], ["Ga", 0.8333, 1.0, 0.1677], ["Ga", 0.6667, 0.1667, 0.1677], ["Ga", 0.8333, 0.5, 0.1677], ["Ga", 0.0, 0.8333, 0.1677], ["Ga", 1.0, 0.3333, 0.1677], ["N", 0.0, 0.5, 0.1815], ["N", 0.1667, 0.8333, 0.1815], ["N", 0.0, 0.0, 0.1815], ["N", 0.1667, 0.3333, 0.1815], ["N", 0.3333, 0.6667, 0.1815], ["N", 0.3333, 0.1667, 0.1815], ["N", 0.5, 0.5, 0.1815], ["N", 0.6667, 0.8333, 0.1815], ["N", 0.5, 0.0, 0.1815], ["N", 0.6667, 0.3333, 0.1815], ["N", 0.8333, 0.6667, 0.1815], ["N", 0.8333, 0.1667, 0.1815], ["Ga", 0.0, 0.5, 0.2236], ["Ga", 0.1667, 0.8333, 0.2236], ["Ga", 0.0, 0.0, 0.2236], ["Ga", 0.1667, 0.3333, 0.2236], ["Ga", 0.3333, 0.6667, 0.2236], ["Ga", 0.3333, 0.1667, 0.2236], ["Ga", 0.5, 0.5, 0.2236], ["Ga", 0.6667, 0.8333, 0.2236], ["Ga", 0.5, 0.0, 0.2236], ["Ga", 0.6667, 0.3333, 0.2236], ["Ga", 0.8333, 0.6667, 0.2236], ["Ga", 0.8333, 0.1667, 0.2236], ["N", 0.1667, 0.6667, 0.2374], ["N", 0.3333, 1.0, 0.2374], ["N", 0.1667, 0.1667, 0.2374], ["N", 0.3333, 0.5, 0.2374], ["N", 0.5, 0.8333, 0.2374], ["N", 0.5, 0.3333, 0.2374], ["N", 0.6667, 0.6667, 0.2374], ["N", 0.8333, 1.0, 0.2374], ["N", 0.6667, 0.1667, 0.2374], ["N", 0.8333, 0.5, 0.2374], ["N", 0.0, 0.8333, 0.2374], ["N", 1.0, 0.3333, 0.2374], ["H", 0.3333, 1.0, 0.2594], ["H", 0.1667, 0.1667, 0.2594], ["H", 0.3333, 0.5, 0.2594], ["H", 0.5, 0.8333, 0.2594], ["H", 0.6667, 0.6667, 0.2594], ["H", 0.6667, 0.1667, 0.2594], ["H", 0.8333, 0.5, 0.2594], ["H", 0.0, 0.8333, 0.2594], ["H", 1.0, 0.3333, 0.2594], ["O", 0.4025, 0.7243, 0.9629], ["O", 0.9785, 0.0087, 0.7344], ["O", 0.933, 0.7318, 0.7375], ["O", 0.1901, 0.3875, 0.9615], ["O", 0.271, 0.3662, 0.7831], ["O", 0.998, 0.4982, 0.9603], ["O", 0.1209, 0.4897, 0.6848], ["O", 0.8029, 0.1745, 0.9622], ["O", 0.5161, 0.8747, 0.8155], ["O", 0.8777, 0.7178, 0.6422], ["O", 0.377, 0.1532, 0.6436], ["Be", 0.936, 0.9844, 0.6817], ["Be", 0.3388, 0.4371, 0.9466], ["O", 0.7801, 0.5121, 0.7062], ["O", 0.7684, 0.2811, 0.6888], ["Be", 0.0836, 0.7516, 0.7529], ["O", 0.3005, 0.1626, 0.8225], ["Be", 0.2701, 0.498, 0.902], ["Si", 0.119, 0.3406, 0.7743], ["Si", 0.9915, 0.1522, 0.7246], ["O", 0.8849, 0.1465, 0.8758], ["O", 0.8595, 0.0359, 0.9261], ["O", 0.14, 0.8838, 0.8281], ["Be", 0.2439, 0.9035, 0.9273], ["Si", 0.1423, 0.0291, 0.8326], ["Be", 0.8278, 0.9194, 0.948], ["O", 0.3106, 0.9527, 0.6897], ["Be", 0.1962, 0.623, 0.7796], ["Be", 0.3232, 0.9825, 0.6584], ["Si", 0.8598, 0.5063, 0.9491], ["O", 0.3008, 0.5792, 0.7265], ["O", 0.5235, 0.318, 0.689], ["Be", 0.6925, 0.4691, 0.8954], ["Be", 0.4684, 0.4234, 0.898], ["O", 0.7708, 0.4591, 0.8666], ["O", 0.4397, 0.9423, 0.6418], ["Si", 0.9327, 0.6186, 0.7154], ["Si", 0.3195, 0.9597, 0.7242], ["O", 0.6527, 0.4546, 0.8193], ["O", 0.3095, 0.3988, 0.6878], ["Be", 0.4083, 0.3513, 0.7019], ["Be", 0.8904, 0.4705, 0.8848], ["O", 0.6769, 0.2798, 0.7363], ["O", 0.0084, 0.1531, 0.6893], ["O", 0.3965, 0.3795, 0.7326], ["O", 0.4915, 0.2788, 0.7794], ["O", 0.0062, 0.0301, 0.822], ["Si", 0.4512, 0.197, 0.93], ["O", 0.323, 0.0734, 0.9129], ["Si", 0.6108, 0.7074, 0.8926], ["O", 0.4922, 0.8031, 0.6855], ["Be", 0.7747, 0.9917, 0.6537], ["O", 0.7212, 0.3616, 0.9626], ["O", 0.7645, 0.095, 0.8132], ["Si", 0.5153, 0.305, 0.6544], ["Be", 0.9021, 0.1815, 0.9374], ["Be", 0.5295, 0.699, 0.9509], ["Si", 0.5936, 0.0353, 0.8064], ["O", 0.6139, 0.0333, 0.7136], ["Si", 0.7951, 0.4733, 0.8308], ["Be", 0.3434, 0.7182, 0.9309], ["O", 0.9339, 0.4449, 0.6435], ["O", 0.5184, 0.5176, 0.7786], ["Be", 0.1994, 0.4136, 0.6716], ["O", 0.3587, 0.6716, 0.7772], ["Be", 0.3908, 0.5267, 0.7882], ["Be", 0.3144, 0.449, 0.7202], ["O", 0.9933, 0.3136, 0.9214], ["O", 0.0909, 0.8832, 0.9127], ["Si", 0.0862, 0.7214, 0.8189], ["Be", 0.914, 0.0879, 0.8116], ["Be", 0.1021, 0.445, 0.9402], ["O", 0.8452, 0.3713, 0.818], ["Si", 0.0116, 0.7904, 0.663], ["O", 0.5819, 0.0599, 0.7711], ["O", 0.862, 0.6428, 0.9618], ["O", 0.9895, 0.2307, 0.7948], ["Be", 0.0251, 0.5273, 0.6691], ["Be", 0.5363, 0.1915, 0.7566], ["Si", 0.4745, 0.8187, 0.6522], ["Be", 0.4277, 0.7291, 0.8072], ["O", 0.1256, 0.3172, 0.644], ["O", 0.3855, 0.5756, 0.8197], ["Be", 0.3963, 0.7163, 0.7438], ["Si", 0.6238, 0.8906, 0.7067], ["O", 0.9206, 0.6351, 0.825], ["Be", 0.8654, 0.2568, 0.8077], ["Be", 0.5309, 0.9487, 0.7471], ["Si", 0.7381, 0.1958, 0.7186], ["Be", 0.1628, 0.5598, 0.7152], ["O", 0.4168, 0.1117, 0.7359], ["O", 0.1863, 0.0916, 0.8669], ["O", 0.8252, 0.1618, 0.6449], ["O", 0.5255, 0.6693, 0.8631], ["Be", 0.1829, 0.0162, 0.8956], ["Si", 0.3937, 0.5296, 0.8516], ["Be", 0.4096, 0.3673, 0.7648], ["Be", 0.6944, 0.214, 0.952], ["O", 0.1265, 0.7211, 0.7842], ["Be", 0.5811, 0.4389, 0.7919], ["O", 0.2529, 0.506, 0.8686], ["Si", 0.7777, 0.0126, 0.8943], ["O", 0.9998, 0.8885, 0.6875], ["O", 0.8352, 0.4892, 0.915], ["Be", 0.9656, 0.2949, 0.8882], ["O", 0.4035, 0.3894, 0.861], ["O", 0.8593, 0.1746, 0.732], ["O", 0.9667, 0.9403, 0.9613], ["O", 0.635, 0.8755, 0.6383], ["O", 0.935, 0.0166, 0.6448], ["O", 0.4832, 0.5362, 0.9616], ["O", 0.393, 0.2284, 0.9595], ["O", 0.1755, 0.8779, 0.9603], ["O", 0.357, 0.8605, 0.9211], ["Be", 0.9938, 0.1861, 0.6564], ["Be", 0.446, 0.1867, 0.8078], ["Be", 0.0518, 0.8825, 0.9445], ["O", 0.0988, 0.472, 0.7762], ["O", 0.6538, 0.3006, 0.6415], ["O", 0.9992, 0.4382, 0.8742], ["O", 0.7642, 0.9355, 0.6873], ["O", 0.2181, 0.57, 0.9223], ["O", 0.015, 0.6635, 0.6814], ["O", 0.3591, 0.6697, 0.6401], ["O", 0.1648, 0.654, 0.8361], ["O", 0.3416, 0.4181, 0.9138], ["Be", 0.6716, 0.3605, 0.7069], ["O", 0.1635, 0.9013, 0.7377], ["Be", 0.5074, 0.9814, 0.917], ["O", 0.1575, 0.8716, 0.6431], ["O", 0.6845, 0.8216, 0.9618], ["Be", 0.3156, 0.233, 0.8527], ["O", 0.6291, 0.5705, 0.8981], ["O", 0.5499, 0.1251, 0.9382], ["Be", 0.7967, 0.2953, 0.6559], ["O", 0.5115, 0.7124, 0.9176], ["O", 0.7528, 0.8556, 0.8873], ["O", 0.5085, 0.436, 0.6409], ["O", 0.3711, 0.8542, 0.7382], ["Be", 0.135, 0.5402, 0.858], ["O", 0.062, 0.6067, 0.7301], ["O", 0.5359, 0.3293, 0.9084], ["O", 0.5761, 0.8229, 0.7383], ["O", 0.6334, 0.0079, 0.9004], ["O", 0.1141, 0.291, 0.7401], ["Be", 0.0206, 0.8964, 0.7274], ["O", 0.5265, 0.1219, 0.8204]]}, "definitions": "The barrier for holes is the channel's valence edge less the insulator's, and that for electrons is the insulator's conduction edge less the channel's. By our own rule, the glass's valence edge passes over one filled level for every 20 anions, which in oxides usually puts it 0.2 to 0.7 eV under the highest, and with nitrogen can put it further. Its conduction edge passes over up to as many empty levels that are spread over fewer than ten atoms.", "run_times": ["r²SCAN and HSE06 on the channel's crystal (4 atoms): 11 s on 16 vCPUs (Intel Xeon).", "melt, quench and vibrations of the glass with PET-MAD, 6 runs (138 atoms): 3,272 to 3,628 s each on 4 vCPUs (AMD EPYC).", "r²SCAN relaxation of the glass in the DFT code, 6 runs (138 atoms): 117 to 315 s each on 16 vCPUs (AMD EPYC).", "levels of the glass in the DFT code, once with HSE06 and twice with dielectric-dependent PBE0, 6 runs (138 atoms): 166 to 280 s each on 16 vCPUs (AMD EPYC, Intel Xeon).", "melt and quench of the insulator on the channel with PET-MAD, 10 runs (315 atoms): 1,705 to 2,707 s each on 16 vCPUs (AMD EPYC).", "r²SCAN relaxation of the stack in the DFT code, 10 runs (405 atoms): 248 to 1,138 s each on 16 vCPUs (AMD EPYC, Intel Xeon)."]}